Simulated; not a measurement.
{"formula": "SrIrPdGe2", "space_group": "I-4m2", "property": "relaxed structure and formation energy", "method": {"name": "r²SCAN", "program": "dft", "known_error": "On alloys and other crystals with few anions or none in our tests, it missed measured formation enthalpies by 0.05 eV per atom and volumes by 1.5% on average. Its competing phases and elements may have used any of our builds. Put on one zero, their energies agreed within 0.13 meV per atom in nine of ten, but about one magnetic run in fifty ended in another state."}, "notes": ["A learned potential took the relaxation's first steps, and DFT finished it. No distortion of lower symmetry was looked for, except any that an order of spins or orbitals brings, so the crystal may be unstable against one.", "The values with spin–orbit coupling rest on a further run, with no atom moved. All the others leave it out.", "The hull is built from a list of measured and predicted phases of these elements, in the same method. Most of those were relaxed by a learned potential and then loosely by DFT, which in a few left the potential's cell as it was.", "In our tests the cohesive energies of 22 transition metals missed by 0.4 eV per atom on average, and a compound carries its elements' errors in proportion.", "The states at the Fermi level are averaged over about 0.1 eV.", "Our list of phases has no other structure of this formula, so none was compared."], "structure": {"cell": {"a": 4.268, "c": 10.691}, "sites": [["Sr", "2a", 0, 0, 0], ["Ir", "2c", 0, 0.5, 0.25], ["Pd", "2d", 0, 0.5, 0.75], ["Ge", "4e", 0, 0, 0.3699]], "relaxed_in": "r²SCAN", "before_relaxation": {"source": "a calculated one from the Open Quantum Materials Database", "space_group": "I-4m2", "cell": {"a": 4.323, "c": 10.682}, "sites": [["Sr", "2a", 0, 0, 0], ["Ir", "2c", 0, 0.5, 0.25], ["Pd", "2d", 0, 0.5, 0.75], ["Ge", "4e", 0, 0, 0.3705]]}}, "values": {"formation_energy_eV_per_atom": -0.68, "energy_above_hull_meV_per_atom": 46, "cohesive_energy_eV_per_atom": 4.84, "band_gap_eV": 0.0, "states_at_fermi_level_per_eV_per_atom": 0.58, "unenhanced_sommerfeld_coefficient_mJ_per_K2_per_mol_of_atoms": 1.37, "density_g_per_cm3": 9.07, "volume_Å3_per_atom": 19.47, "magnetic_order": "none", "formation_energy_with_spin_orbit_eV_per_atom": -0.676, "band_gap_with_spin_orbit_eV": 0.0, "states_at_fermi_level_with_spin_orbit_per_eV_per_atom": 0.58, "dimensions_of_bonding": 3, "is_polar": false, "nearest_neighbours_Å": {"Ir–Ge": 2.49, "Pd–Ge": 2.49, "Sr–Ge": 3.32}, "neighbours": {"Sr": "8 Ge at 3.32 Å, 4 Ir at 3.42 Å and 4 Pd at 3.42 Å [2 more Ge at 3.95 Å]", "Ir": "4 Ge at 2.49 Å, 4 Pd at 3.02 Å and 4 Sr at 3.42 Å", "Pd": "4 Ge at 2.49 Å, 4 Ir at 3.02 Å and 4 Sr at 3.42 Å", "Ge": "2 Ir at 2.49 Å, 2 Pd at 2.49 Å, 1 Ge at 2.78 Å and 4 Sr at 3.32 Å [1 more Sr at 3.95 Å]"}, "lowest_mixture_of_other_formulas": [{"formula": "SrIr2Ge2", "space_group": "I4/mmm", "share_of_atoms": 0.5, "formation_energy_eV_per_atom": -0.721, "structure_is_from": "the Materials Project"}, {"formula": "SrPd2Ge2", "space_group": "I4/mmm", "share_of_atoms": 0.5, "formation_energy_eV_per_atom": -0.731, "structure_is_from": "the Materials Project"}], "energy_above_that_mixture_meV_per_atom": 46}, "notes_on_the_results": {"notes": ["The formation energy is relative to fcc Sr (ferromagnetic in r²SCAN, unlike the real metal; the moments lower that metal by about 8 meV per Sr atom), fcc Ir, fcc Pd (ferromagnetic in r²SCAN, unlike the real metal; the moments lower that metal by about 10 meV per Pd atom) and diamond Ge.", "No lower state came from starting with parallel or opposed spins."]}, "run_times": {"relaxation_and_ground_state": ["The learned potential PET-MAD, first guess at the structure, which DFT may not use (5 atoms): 8 s on 4 vCPUs (AMD EPYC).", "r²SCAN single point, 10 runs: from 9 s (5 atoms, 128 k-points, spin-polarised) to 79 s (10 atoms, 200 k-points, spin-polarised, light settings) on 4 vCPUs (Intel Xeon), summing to 4.1 min.", "r²SCAN single point (10 atoms, 256 k-points, spin-polarised, light settings): 28 s on 16 vCPUs (Intel Xeon).", "r²SCAN relaxation (5 atoms, 400 k-points, 6 steps): 28 s on 4 vCPUs (Intel Xeon).", "r²SCAN single point with band energies (5 atoms, 512 k-points, bands at 199 k-points): 32 s on 4 vCPUs (Intel Xeon).", "r²SCAN single point with density of states (5 atoms, 243 k-points, 1,944-point k-mesh for the density of states): 24 s on 4 vCPUs (Intel Xeon).", "r²SCAN+SOC single point with density of states (5 atoms, 243 k-points, 1,944-point k-mesh for the density of states): 31 s on 16 vCPUs (Intel Xeon).", "Together these used 38 vCPU-minutes."]}}